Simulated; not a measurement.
{"formula": "Bi4Ti3O12", "space_group": "Pc", "property": "lattice thermal conductivity", "of": {"temperature_K": 300}, "method": {"name": "the phonons' Boltzmann equation with three-phonon, four-phonon and isotope scattering, and wave-like tunnelling between branches, on forces from r²SCAN", "program": "The DFT code, phono3py 4.13 and FourPhonon 1.3, with our own scripts for the force constants", "known_error": "In our test of r²SCAN near 300 K on 7 crystals with such strongly damped phonons, it was typically a factor of 1.4 from the measured value, and mostly too low."}, "notes": ["The crystal is taken as perfectly ordered, and any mixing of its elements on one kind of site, as in a solid solution, would usually lower the conductivity, and greatly if their masses differ widely.", "The conductivity is a mean over directions, for the perfect lattice as it is at 0 K, whether or not that survives to this temperature.", "The force constants were fitted to the forces in 142 randomly displaced supercells, with Born charges found by perturbation theory with r²SCAN.", "The strongest bonds set the cubic forces' share, which says little of a loosely held atom.", "The carriers' medians are weighted by the heat that each mode carries, and that of the free path needn't be the product of the other two. These medians follow whichever modes still carry the heat, so more scattering can raise them.", "Branches are counted from the lowest at each wavevector.", "The phonons' mesh has 147 wavevectors, and a listed mode's share of the heat is that of all its equivalent wavevectors together. The modes nearest Γ also stand for the longer waves that the mesh misses, so their shares, and those of the lowest frequencies, depend on the mesh. The four-phonon rates are sampled at random, so the lifetime and share of a mode that is scattered mostly that way can be far off.", "Tunnelling between branches is in the conductivity, and is left out of the shares of the heat and of the medians.", "An element's sites are numbered in the order in which the structure lists them.", "Wavevectors q are in the reciprocal axes of the conventional cell.", "The vibrations are calculated without spin–orbit coupling, which can shift them with such heavy atoms.", "The remaining notes are on the crystal's structure and ground state.", "With spin–orbit coupling a gap in r²SCAN is usually too narrow, so it needn't be nearer the real one than the gap without."], "caution": "Some of these results are doubtful; see the notes after them.", "values": {"conductivity_W_per_m_K": 1.3, "conductivity_by_axis_W_per_m_K": {"a": 0.89, "b": 1.5, "c": 1.6}, "principal_conductivities_W_per_m_K": [0.87, 1.5, 1.6], "isotopically_pure_conductivity_W_per_m_K": 1.3, "conductivity_in_100_nm_grains_W_per_m_K": 1.3, "conductivity_by_axis_within_one_100_nm_grain_W_per_m_K": {"a": 0.86, "b": 1.4, "c": 1.5}, "frequency_below_which_heat_is_carried_in_100_nm_grains_cm-1": {"50%": 59, "90%": 446}, "percent_of_heat_by_the_lowest_three_branches_in_100_nm_grains": 34, "lattice_thermal_diffusivity_mm2_per_s": 0.51, "isochoric_heat_capacity_MJ_per_m3_K": 2.58, "heat_carriers": {"median_free_path_nm": 2.2, "median_speed_km_per_s": 1.6, "median_lifetime_ps": 2.1, "percent_of_heat_capacity_that_carries_half_the_heat": 2.0}, "frequency_below_which_heat_is_carried_cm-1": {"50%": 52, "90%": 423}, "percent_of_heat_by_frequency_cm-1": {"0 to 100": 60, "100 to 200": 12, "200 to 300": 8, "300 to 400": 8, "400 to 500": 5, "500 to 600": 3, "over 600": 4}, "percent_of_heat_by_branch": {"1": 13, "2": 17, "3": 7, "4": 4, "5": 8, "6": 2, "7 to 114": 48}, "modes_that_carry_the_most_heat": [{"branch": 2, "at": "q = (1/3, 0, 0)", "equivalent_wavevectors": 2, "frequency_cm-1": 19, "speed_km_per_s": 2.4, "lifetime_ps": 16, "percent_of_heat": 3.3}, {"branch": 2, "at": "q = (0, 1/7, 0)", "equivalent_wavevectors": 2, "frequency_cm-1": 24, "speed_km_per_s": 2.2, "lifetime_ps": 12, "percent_of_heat": 2.9}, {"branch": 1, "at": "q = (1/3, 0, 0)", "equivalent_wavevectors": 2, "frequency_cm-1": 17, "speed_km_per_s": 2.2, "lifetime_ps": 14, "percent_of_heat": 2.7}, {"branch": 2, "at": "q = (1/3, 0, −1/7)", "equivalent_wavevectors": 2, "frequency_cm-1": 23, "speed_km_per_s": 2.1, "lifetime_ps": 12, "percent_of_heat": 2.5}, {"branch": 5, "at": "q = (0, 0, 1/7)", "equivalent_wavevectors": 2, "frequency_cm-1": 41, "speed_km_per_s": 2.8, "lifetime_ps": 6.3, "percent_of_heat": 2.4}, {"branch": 1, "at": "q = (0, 1/7, 0)", "equivalent_wavevectors": 2, "frequency_cm-1": 23, "speed_km_per_s": 2.3, "lifetime_ps": 8.3, "percent_of_heat": 2.3}, {"branch": 2, "at": "q = (0, 0, 1/7)", "equivalent_wavevectors": 2, "frequency_cm-1": 24, "speed_km_per_s": 2.1, "lifetime_ps": 9.8, "percent_of_heat": 2.2}, {"branch": 5, "at": "q = (0, 1/7, 0)", "equivalent_wavevectors": 2, "frequency_cm-1": 40, "speed_km_per_s": 2.6, "lifetime_ps": 5.4, "percent_of_heat": 1.9}], "heat_capacity_weighted_anharmonic_linewidth_percent_of_frequency": 6.6, "cubic_forces_at_classical_thermal_displacements_percent_of_harmonic": 14, "four_phonon_percent_of_heat_carrying_phonons_scattering": 20, "tunnelling_percent_of_conductivity": 64}, "structure": {"cell": {"a": 16.789, "b": 5.41, "c": 5.464, "beta": 99.33}, "sites": [["Bi", "2a", 0, 0.227, 0], ["Bi", "2a", 0.154, 0.2712, 0.5815], ["Bi", "2a", 0.4459, 0.2464, 0.7437], ["Bi", "2a", 0.7114, 0.25, 0.8803], ["Ti", "2a", 0.3225, 0.2508, 0.2317], ["Ti", "2a", 0.5814, 0.2524, 0.3573], ["Ti", "2a", 0.8346, 0.252, 0.49], ["O", "2a", 0.0782, 0.4896, 0.8176], ["O", "2a", 0.0784, 0.01, 0.3177], ["O", "2a", 0.2183, 0.3041, 0.1861], ["O", "2a", 0.3347, 0.0352, 0.5378], ["O", "2a", 0.3584, 0.4838, 1.0006], ["O", "2a", 0.4656, 0.1856, 0.348], ["O", "2a", 0.5661, 0.4633, 0.6677], ["O", "2a", 0.6004, 0.0267, 0.1244], ["O", "2a", 0.6983, 0.3229, 0.4671], ["O", "2a", 0.8001, 0.0282, 0.2177], ["O", "2a", 0.8276, 0.4515, 0.8026], ["O", "2a", 0.9397, 0.191, 0.5527]], "relaxed_in": "r²SCAN", "starting_structure": "a calculated one from the Materials Project"}, "ground_state": {"method": "r²SCAN", "program": "dft", "energy_above_hull_meV_per_atom": 0, "magnetic_order": "none"}, "notes_on_the_results": {"notes": ["The direction of the lowest principal value lies 1° from the normal to b and c.", "The conductivity would be 12% higher without four-phonon scattering, and unchanged in the relaxation-time approximation.", "Our own correction for the longest sound waves, which phono3py's mesh samples poorly, gives 5% of the conductivity.", "The grains' walls are taken to scatter every phonon. The conductivity in grains includes 0.85 W/(m K) of tunnelling, which was calculated again with the walls' scattering added to the modes' widths. The values by axis within one grain include tunnelling.", "Tunnelling isn't calculated again for the mean values without four-phonon scattering and with one isotope of each element, but is held at 0.85 W/(m K).", "By the fitted force constants, the lowest optical mode at Γ is 35 cm⁻¹, moving the atoms mostly along b, with 88% of its kinetic energy on Bi (33% on Bi2 and 29% on Bi1); and the lowest mode of the waves that double the cell, at q = (1/2, 0, 0), is 22 cm⁻¹, moving the atoms mostly along c, with 81% of its kinetic energy on Bi (29% on Bi2 and 27% on Bi1) and 11% on O. Under 40 cm⁻¹ the fit can be off by tens of cm⁻¹, and can hide a weak instability. A mode can be low because its atoms are heavy, so these shares needn't show which atom is held most loosely.", "At 300 K its phonons are strongly damped. Heat then also shifts their frequencies, which is left out, and can change the value by a third or more.", "A separate calculation of its harmonic spectrum, by frozen waves, found no imaginary mode at its own wavevectors.", "The remaining notes are on the crystal's structure and ground state.", "The ground state's band edges weren't searched for again with spin–orbit coupling, so its gap with that may be too wide.", "Without spin–orbit coupling, a wide gap in r²SCAN of an oxide of Bi is typically within about 10% of the measured edge of absorption."]}, "run_times": {"this_property": ["Drawing of randomly displaced supercells: 8 s on 4 vCPUs (AMD EPYC).", "r²SCAN single point, 146 runs: from 13 s (114 atoms, 2 k-points) to 96 s (190 atoms, 4 k-points) on 16 vCPUs, summing to 78 min.", "r²SCAN DFPT permittivity and Born charges with their ground state (38 atoms, 40 k-points, further k-points of its own for the field's response): 57 s on 16 vCPUs (AMD EPYC).", "phono3py and FourPhonon, phonon Boltzmann transport with three-phonon scattering and randomly sampled four-phonon processes, after a fit of force constants to given forces (38 atoms, 147 three-phonon q-points): 33 min on 32 vCPUs (AMD EPYC).", "Together these used 39 vCPU-hours."]}}